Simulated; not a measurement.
{"formula": "Cs3Tl2Br9", "space_group": "P-3m1", "property": "relaxed structure and formation energy", "method": {"name": "r²SCAN+rVV10", "program": "dft"}, "notes": ["A learned potential took the relaxation's first steps, and DFT finished it. No distortion of lower symmetry was looked for, except any that an order of spins or orbitals brings, so the crystal may be unstable against one.", "The values with spin–orbit coupling rest on a further run, with no atom moved. All the others leave it out.", "The hull is built from a list of measured and predicted phases of these elements, in the same method. Most of those were relaxed by a learned potential and then loosely by DFT, which in a few left the potential's cell as it was.", "Without spin–orbit coupling, which lowers free atoms of Tl, Pb, Bi and Po, the cohesive energy is too high.", "A label such as Cs1 counts that element's sites, in the structure's order.", "The formation energy is relative to bcc Cs, hcp Tl and solid Br₂.", "The relaxed crystal is itself among the listed phases, one from the Materials Project."], "caution": "Some of these results are doubtful; see the notes after them.", "structure": {"cell": {"a": 7.738, "c": 9.486}, "sites": [["Cs", "1a", 0, 0, 0], ["Cs", "2d", "1/3", "2/3", 0.3364], ["Tl", "2d", "1/3", "2/3", 0.8057], ["Br", "3e", 0.5, 0, 0], ["Br", "6i", 0.1616, 0.8384, 0.6674]], "relaxed_in": "r²SCAN+rVV10", "before_relaxation": {"source": "a calculated one from the Materials Project", "space_group": "P-3m1", "cell": {"a": 7.865, "c": 9.625}, "sites": [["Cs", "1a", 0, 0, 0], ["Cs", "2d", "1/3", "2/3", 0.337], ["Tl", "2d", "1/3", "2/3", 0.8084], ["Br", "3e", 0.5, 0, 0], ["Br", "6i", 0.1639, 0.8361, 0.671]]}}, "values": {"formation_energy_eV_per_atom": -1.282, "energy_above_hull_meV_per_atom": 7, "cohesive_energy_eV_per_atom": 2.74, "band_gap_eV": 0.31, "gap_is_direct": false, "least_direct_gap_eV": 0.41, "density_g_per_cm3": 5.15, "volume_Å3_per_atom": 35.14, "magnetic_order": "none", "formation_energy_with_spin_orbit_eV_per_atom": -1.273, "band_gap_with_spin_orbit_eV": 0.23, "least_direct_gap_with_spin_orbit_eV": 0.3, "dimensions_of_bonding": 3, "is_polar": false, "nearest_neighbours_Å": {"Tl–Br": 2.65, "Cs–Br": 3.83}, "neighbours": {"Cs1": "12 Br (6 at 3.83 and 6 at 3.87 Å) [CsBr₁₂ cuboctahedron]", "Cs2": "12 Br (6 at 3.87 and 6 at 3.89 Å) [CsBr₁₂ cuboctahedron]", "Tl": "6 Br (3 at 2.65 and 3 at 2.90 Å) [TlBr₆ octahedron, angles 84 to 98°]", "Br1": "2 Tl at 2.90 Å (180° apart) and 4 Cs (2 at 3.87 and 2 at 3.89 Å)", "Br2": "1 Tl at 2.65 Å and 4 Cs (1 at 3.83, 2 at 3.87 and 1 at 3.89 Å)"}, "lowest_mixture_of_other_formulas": [{"formula": "Cs11Tl6Br29", "space_group": "C2", "share_of_atoms": 0.657, "formation_energy_eV_per_atom": -1.36, "structure_is_by_analogy": true}, {"formula": "CsTlBr4", "space_group": "P2_12_12_1", "share_of_atoms": 0.343, "formation_energy_eV_per_atom": -1.127, "structure_is_from": "the Materials Project"}], "energy_above_that_mixture_meV_per_atom": -2}, "notes_on_the_results": {"notes": ["With a gap as narrow as this crystal's, r²SCAN+rVV10 can put the wrong valley lowest, as it does in Ge.", "Through its 6 Br, Tl shares corners with 3 Tl (Tl–Br–Tl 180°). That count leaves out Cs.", "The crystal lies 7 meV per atom above another structure of this formula, one built by analogy with a form of Cs₃Tl₂Cl₉, in space group R-3c. That structure has a formation energy of −1.289 eV per atom and 35.9 Å³ per atom, and is listed with 28 atoms in its primitive cell. On its own mesh of k-points, that structure's gap is 1.7 eV in r²SCAN+rVV10.", "No moments survive from a start with parallel spins.", "The band gap is indirect, from A to Γ. The least direct gap lies at Γ.", "Spin–orbit coupling changes the gap by at most a third, and on average narrows the direct gaps by under a third of the least one, so the bands are taken not to be inverted by it.", "In r²SCAN+rVV10, a gap as narrow as this crystal's is often half the real one, or less."], "on_the_method": {"known_error": "On compounds with a large volume per atom in our tests, it missed measured formation enthalpies by 0.06 eV per atom and volumes by 1.7% on average. Its competing phases and elements may have used any of our builds. Put on one zero, their energies agreed within 0.13 meV per atom in nine of ten, but about one magnetic run in fifty ended in another state."}}, "run_times": {"relaxation_and_ground_state": ["The learned potential PET-MAD, first guess at the structure, which DFT may not use (14 atoms): 11 s on 4 vCPUs (AMD EPYC).", "r²SCAN+rVV10 single point, 4 runs (14 atoms): from 8 s (36 k-points, light settings) to 20 s (18 k-points, spin-polarised) on 4 vCPUs (Intel Xeon), summing to 50 s.", "r²SCAN+rVV10 relaxation, 2 runs (14 atoms): 10 s (36 k-points, 7 steps) and 11 s (100 k-points, 2 steps) on 16 vCPUs (Intel Xeon).", "r²SCAN+rVV10 single point with band energies (14 atoms, 4×4×4 k-mesh, bands at 38 k-points): 10 s on 16 vCPUs (Intel Xeon).", "r²SCAN+rVV10 single point with band energies (14 atoms, 4×4×4 k-mesh, bands at 6 k-points): 13 s on 4 vCPUs (Intel Xeon).", "r²SCAN+rVV10+SOC single point with band energies, 2 runs (14 atoms, 36 k-points): 11 s (with a search for the band edges over many further k-points) and 15 s (bands at 9 k-points) on 16 vCPUs (Intel Xeon).", "Together these used 20 vCPU-minutes."]}}